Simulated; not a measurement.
{"formula": "NaSn2F5", "space_group": "P4_2/nbc", "property": "Bader charges", "method": {"name": "r²SCAN, with Bader's analysis of the density", "program": "our DFT code", "known_error": "In our tests on over 100 crystals, our DFT code's and VASP's mean charges of an element differed by 0.01 e in the median, and by about 0.3 e at most, in perchlorates, where our DFT code's match a calculation with all the electrons."}, "notes": ["A Bader charge is not an oxidation state: in a salt it's usually smaller, and in an alloy it also counts how the atoms share the space.", "Our own script averages the atoms' charges, and gives any maximum of the density on a bond between two like atoms of a non-metal or metalloid to those atoms.", "The values leave out spin–orbit coupling.", "The remaining notes are on the crystal's structure and ground state.", "The gap of a halide in r²SCAN is typically 25 to 35% too narrow, by our tests."], "values": {"mean_charges_e": {"Na": 0.91, "Sn": 1.57, "F": -0.81}, "mean_basin_volumes_Å3": {"Na": 7.9, "Sn": 27.0, "F": 15.1}}, "structure": {"origin_choice": 2, "cell": {"a": 9.021, "c": 13.536}, "sites": [["Na", "4a", 0.25, 0.25, 0], ["Na", "4c", 0.25, 0.25, 0.25], ["Sn", "16k", 0.0698, 0.5855, 0.1181], ["F", "8j", 0.5589, 0.5589, 0.25], ["F", "16k", 0.0376, 0.1179, 0.9507], ["F", "16k", 0.0988, 0.1569, 0.3636]], "relaxed_in": "r²SCAN", "starting_structure": "a measured one from the Crystallography Open Database"}, "ground_state": {"method": "r²SCAN", "program": "our DFT code", "energy_above_hull_meV_per_atom": 0, "magnetic_order": "none"}, "run_times": {"this_property": ["Our DFT code, r²SCAN single point with Bader charges (64 atoms, 36 k-points): 33 s on 16 vCPUs (Intel Xeon)."]}}